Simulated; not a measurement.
{"formula": "Si", "space_group": "Fd-3m", "property": "point defect", "of": {"defect": "Y on Si's site"}, "method": {"name": "HSE06 supercell at one k-point, with the atoms relaxed from where r²SCAN left them after a search in PBEsol, and corrected for its size, with r²SCAN's changes of energy in a larger supercell of 256 atoms", "program": "VASP 6.6.1, with our DFT code for the band gap and the permittivities, our DFT code for the step to the valence-band top, and pydefect 0.10.1 for the correction", "known_error": "This sort of defect wasn't checked systematically, but donors' levels deeper than 0.1 eV were 0.3 eV from measured ones on average, and anion vacancies' 0.5 eV; those tests had no larger supercell and no relaxation in the hybrid. This method failed a later check on impurities of many sorts, though it would have passed without the cases in Ge. It missed 11 of 52 measured levels, and we allowed at most a fifth. With each missed one put at a band edge, it was off by 17% of the gap on average, and a guess of mid-gap by 24%. That leaves out 54 more, which it hadn't settled or hadn't been run for. Of the 33 in hosts other than Ge it missed 2, and was off by 9%, against that guess's 24%. Any check of this hybrid's levels against measurement, here or in the notes, used r²SCAN's step from the supercell's highest filled level to the valence-band top. None was repeated with the hybrid's own step, which is used here. That step is calculated in our DFT code, and is taken to be the same in VASP. None of our checks against measurement used the larger supercell that is used here, or its k-point."}, "notes": ["Charges from +1 to −1 were calculated, in a supercell of 54 atoms whose images lie 11.5 Å apart. There, at one mean-value k-point, away from Γ, VASP relaxed ten defect structures with PBEsol, and then, with r²SCAN, the best at each charge that the defect held. A relaxation stops, often at its first step in the second functional, once it is predicted to gain under 4 meV more in the first or 8 meV in the second, and that gain is counted. One that runs out of steps may have up to 50 meV left. The size correction (after Kumagai and Oba) uses a static permittivity of 11.7."], "caution": "Some of these results are doubtful; see the notes after them.", "structure": {"origin_choice": 2, "cell": {"a": 5.444}, "sites": [["Si", "8a", 0.125, 0.125, 0.125]], "relaxed_in": "r²SCAN", "starting_structure": "a measured one from the Crystallography Open Database"}, "values": {"host_band_gap_eV": 1.15, "stable_charges": [1, 0, -1], "transition_levels": [{"charges": "+1/0", "above_valence_band_eV": 0.34, "below_conduction_band_eV": 0.81}, {"charges": "0/-1", "above_valence_band_eV": 0.52, "below_conduction_band_eV": 0.63}]}, "ground_state": {"method": "r²SCAN", "program": "our DFT code", "energy_above_hull_meV_per_atom": 0, "magnetic_order": "none"}, "notes_on_the_results": {"notes": ["VASP then relaxed the perfect cell and three of the defect's structures in HSE06, on the same lattice. The perfect cell's atoms hardly moved. The valence-band top is the perfect cell's highest level, moved by HSE06's own step from its k-point to the true top, and the gap of 1.1 eV is HSE06's by our DFT code. The step from the perfect cell's highest filled level to the valence-band top is 0.23 eV, by two HSE06 runs in our DFT code on r²SCAN's structures: the perfect supercell at its one k-point, and the crystal's own cell on a k-mesh. Having only one k-point shifts that level, usually downwards through the exact exchange, and counting the step from it cancels that error.", "With r²SCAN, VASP also relaxed the states that come within 1 eV of being stable in a larger supercell, of 256 atoms whose images lie 18.9 Å apart, and corrected them likewise. That changed their energies by +0.89 eV at +1, +0.56 eV at 0 and +0.30 eV at −1. That cell is body-centred cubic, and its one k-point, the zone's corner P, at (¼, ¼, ¼), keeps the whole symmetry of a tetrahedral site. The first cell's k-point doesn't, and so it splits degenerate levels, and can lower a defect's energy and distort it falsely. So a distortion that is described here may be partly or wholly false. HSE06 wasn't run in that cell, and its energies at those charges are given the same changes. A still larger cell might move a level by up to as much again, either way.", "The structure changes from the first supercell to the larger, by about 0.4 Å at a charge of 0. So that change of energy includes a change of form, which the hybrid may not share, and the levels beside such a charge are less sure.", "As the Fermi level rises through the gap, the defect's charge goes from +1 to 0, then −1. (+1/0) lies 0.34 eV above the valence-band top and 0.81 eV below the conduction-band bottom. (0/−1) lies 0.52 eV above the valence-band top and 0.63 eV below the conduction-band bottom.", "At a charge of −1, it has 7 Si at 2.72 to 3.31 Å, where Si had 4 Si at 2.36 Å, and lies 1.0 Å off the site, and one Si atom has moved 1.4 Å away from the defect's site. At a charge of 0, with one unpaired electron and 53% of the atoms' spin on two Si and one Y, it has 6 Si at 2.70 to 3.17 Å, where Si had 4 Si at 2.36 Å, and lies 1.0 Å off the site, and one Si atom has moved 1.2 Å away from the defect's site. At a charge of +1, it has 8 Si at 2.70 to 3.29 Å, where Si had 4 Si at 2.36 Å, and lies 1.0 Å off the site, and 2 Si atoms have moved 0.8 Å away from the defect's site.", "The defect's own relaxation in HSE06 gained 0.01 eV at +1, 0.01 eV at 0 and 0.01 eV at −1.", "No figures are given for its capture of an electron at a charge of 0, since the atoms' relaxation between the two charges was calculated only in the first supercell, whose k-point can distort them falsely.", "At a charge of +1 and 0 the larger supercell changed the energy by far more than is usual, which may come from the first cell's k-point or from a change of structure, so the energies and levels there are less sure. Only the nearest neighbours are listed, so longer bonds may be left out.", "The charge 0 is stable by only 0.09 eV, which is within this method's error, so it may not be stable at all.", "The remaining notes are on the crystal's structure and ground state.", "At its size, the gap in r²SCAN is typically 20 to 40% too narrow, by our tests, and can be under half the real one."]}, "run_times": {"this_property": ["Our DFT code, r²SCAN single point (2 atoms, 6×6×6 k-mesh): 5 s on 4 vCPUs (Intel Xeon).", "Our DFT code, HSE06 single point with band energies (2 atoms, 7×7×7 k-mesh, bands at 3 k-points): 4 s on 16 vCPUs (Intel Xeon).", "Our DFT code, r²SCAN single point with band energies (2 atoms, 432 k-points, bands at 4 k-points): 5 s on 4 vCPUs (Intel Xeon).", "Our DFT code, r²SCAN DFPT Γ-point phonons, permittivity and Born charges with their ground state (2 atoms, 7×7×7 k-mesh, 12×12×12 k-mesh for the density and further k-points of its own for the field's response): 14 s on 4 vCPUs (Intel Xeon).", "pydefect, finite-size charge corrections, 15 runs: 1 to 4 s each on 4 vCPUs, summing to 44 s.", "Our DFT code, HSE06 single point of the perfect supercell for the step to the valence-band top (54 atoms, 1 k-point): 28 s on 16 vCPUs (Intel Xeon).", "Our DFT code, HSE06 single point with band edges for the step to the valence-band top (2 atoms, 576 k-points): 12 s on 16 vCPUs (Intel Xeon).", "Its runs, timed or not, include those on the perfect crystal, and the semilocal search for the defect's structures."]}}